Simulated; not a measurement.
{"formula": "TlGaSe2", "space_group": "C2/c", "property": "an insulator's quasiparticle gap, as photoemission measures it", "method": {"name": "G₀W₀, starting from the crystal as relaxed in r²SCAN+rVV10", "program": "dft", "settings": {"start": "PBE"}, "as_run": ["G₀W₀ from PBE, by the DFT code, on the structure that r²SCAN+rVV10 relaxed in the DFT code, with the screening's full dependence on frequency and without spin–orbit coupling or phonons."], "by_quantity": ["band gap, least direct gap: G₀W₀ from PBE"], "in_general": "One step of many-body perturbation theory corrects a starting functional's band edges for screened exchange and correlation. Excitons, phonons and spin–orbit coupling, which usually lower absorption edges, are left out. Started from r²SCAN it averaged 0.1 eV above 24 simple solids' measured gaps, and started from HSE06 0.3, scattering by 0.2. From r²SCAN, shallow filled d levels left gaps too narrow, by 1.4 eV in CuCl and 0.5 in ZnO, probably partly because our basis is incomplete. The DFT code calculates the quasiparticle levels. Our own scripts extrapolate them in plane waves and k-points, interpolate the corrections onto the crystal's denser bands, and for heavy atoms may estimate spin–orbit coupling from its effect in r²SCAN.", "caveats": ["One step of GW depends on its start. From PBE it usually leaves gaps too narrow, most with shallow filled d levels, or where it more than doubles PBE's gap."]}, "notes": ["G₀W₀ from PBE, by the DFT code, on the structure that r²SCAN+rVV10 relaxed in the DFT code, with the screening's full dependence on frequency and without spin–orbit coupling or phonons."], "caution": "Some of these results are doubtful; see the notes after them.", "values": {"band_gap_by_G₀W₀_from_PBE_in_eV": 2.07, "least_direct_gap_by_G₀W₀_from_PBE_in_eV": 2.17, "excess_of_the_least_direct_gap_over_the_band_gap_by_G₀W₀_from_PBE_in_eV": 0.1}, "structure": {"cell": {"a": 10.753, "b": 10.746, "c": 15.628, "beta": 100.84}, "sites": [["Tl", "8f", 0.0471, 0.2002, 0.391], ["Tl", "8f", 0.2165, 0.4426, 0.119], ["Ga", "8f", 0.0999, 0.1839, 0.6622], ["Ga", "8f", 0.1475, 0.4311, 0.8405], ["Se", "4e", 0, 0.4337, 0.25], ["Se", "4e", 0, 0.9546, 0.25], ["Se", "8f", 0.0499, 0.306, 0.9361], ["Se", "8f", 0.2045, 0.0632, 0.5667], ["Se", "8f", 0.2391, 0.1936, 0.2469]], "relaxed_in": "r²SCAN+rVV10", "starting_structure": "a measured one from the Crystallography Open Database"}, "notes_on_the_results": {"notes": ["Band gap by G₀W₀: 2.07 eV, indirect, from Γ to a point near k = (0, 0.24, 0). At their nearest, the two edges' k-points lie 0.14 Å⁻¹ apart. The least direct gap is 2.17 eV, at a point near k = (0, 0.16, 0). Here k is in the reciprocal axes of the conventional cell.", "In PBE, G₀W₀'s two edge states lie 1.17 eV apart. With bare exact exchange in place of PBE's exchange and correlation they would lie 6.5 eV apart, so screening takes back 4.4 eV. The quasiparticles' weights Z are 0.76 at the top and 0.79 at the bottom.", "Convergence: 9 k-points, with the screening and the empty bands cut off at 100 eV, give an unconverged 1.90 eV. Extrapolating the mesh, from 4 and 9 points, changes that by +0.05 eV. Extrapolating the basis, by runs with harder PAW files and cutoffs of up to 260 eV on a coarser mesh, and by a remainder that is fitted to higher cutoffs in small cells, changes it by +0.12 eV. An edge lies between the mesh's points, where the correction is interpolated. The numerical error is about ±0.07 eV, mostly from the basis.", "Spin–orbit coupling narrows r²SCAN's gap by 0.24 eV."], "on_the_method": {"caveats": ["An edge lies between the mesh's points, where the correction is interpolated. The numerical error is about ±0.07 eV, mostly from the basis."], "uncertainty_of_the_calculation": {"band gap": "0.07 eV"}}}, "run_times": {"this_calculation": ["G₀W₀@PBE quasiparticle energies with their ground state, 2 runs (32 atoms): 5.9 min (1 k-point, 2,463 bands, 105 eV screening cutoff) and 14 min (4 k-points, 2,246 bands, 100 eV screening cutoff) on 16 vCPUs (AMD EPYC).", "G₀W₀@PBE quasiparticle energies with their ground state, 3 runs (32 atoms): from 12 min (1 k-point, 4,564 bands, 165 eV screening cutoff) to 72 min (1 k-point, 8,738 bands, 260 eV screening cutoff) on 60 vCPUs (AMD EPYC), summing to 1.8 h.", "G₀W₀@PBE quasiparticle energies with their ground state (32 atoms, 1 k-point, 2,246 bands, 100 eV screening cutoff): 8.1 min on 4 vCPUs (AMD EPYC).", "r²SCAN+rVV10 single point with band energies (32 atoms, 16 k-points, bands at 3 k-points): 10 s on 16 vCPUs (AMD EPYC).", "r²SCAN single point (32 atoms, 16 k-points): 21 s on 4 vCPUs (AMD EPYC).", "r²SCAN single point (32 atoms, 48 k-points): 58 s on 16 vCPUs (Intel Xeon).", "r²SCAN single point with band energies, 5 runs (32 atoms, 16 k-points): from 14 s (bands at 9 k-points) to 56 s (bands at 52 k-points) on 16 vCPUs (AMD EPYC), summing to 2.4 min.", "r²SCAN+SOC single point with band energies (32 atoms, 16 k-points, with a search for the band edges over many further k-points): 85 s on 16 vCPUs (AMD EPYC).", "Together these used 118 vCPU-hours."]}}